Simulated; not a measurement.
{"formula": "LaMnS3", "space_group": "Pnma", "property": "electric field gradients and quadrupole couplings", "method": {"name": "r²SCAN", "program": "dft", "known_error": "In our tests on 74 crystals, none a known magnet or with a U, 83 quadrupole couplings lay typically 10% from the measured ones, but small ones can be far off, and in four salts with nearly degenerate d orbitals Fe's Mössbauer splittings were mostly 1.6 to 3 times too large."}, "notes": ["The gradients are for atoms at rest. Vzz is the tensor's principal value of largest size. A coupling is the size of eQVzz/h, for the isotope's tabulated quadrupole moment Q (Stone, IAEA, INDC(NDS)-0833, 2021). A site's number counts its element's sites in the structure's order.", "The gradients are those of the magnetic state, whose order, uneven filling of the orbitals or slight distortion can give a site a gradient or an asymmetry that the structure's symmetry forbids. Where it makes a site's atoms differ, the largest is given. An NQR line leaves out the hyperfine field of that order, which would split it.", "The remaining notes are on the crystal's structure and ground state.", "r²SCAN can give a metal moments that are too large, or that the real one lacks, and can choose the wrong order."], "caution": "Some of these results are doubtful; see the notes after them.", "values": {"sites": {"La": {"Vzz_1e21_V_per_m2": -3.5, "asymmetry": 0.22, "isotope": "139La", "quadrupole_coupling_size_MHz": 17.4, "highest_NQR_line_MHz": 3.72}, "Mn": {"Vzz_1e21_V_per_m2": 0.69, "asymmetry": 0.75, "Vzz_axis": "at 51° to its shortest bond (to S)", "isotope": "55Mn", "quadrupole_coupling_size_MHz": 5.52, "highest_NQR_line_MHz": 1.52}, "S1": {"Vzz_1e21_V_per_m2": 4.9, "asymmetry": 0.68, "isotope": "33S", "quadrupole_coupling_size_MHz": 8.23, "highest_NQR_line_MHz": 4.42}, "S2": {"Vzz_1e21_V_per_m2": -4.69, "asymmetry": 0.74, "isotope": "33S", "quadrupole_coupling_size_MHz": 7.87, "highest_NQR_line_MHz": 4.28}, "S3": {"Vzz_1e21_V_per_m2": -2.76, "asymmetry": 0.29, "isotope": "33S", "quadrupole_coupling_size_MHz": 4.64, "highest_NQR_line_MHz": 2.35}}}, "structure": {"cell": {"a": 7.936, "b": 3.928, "c": 13.03}, "sites": [["La", "4c", 0.0804, 0.25, 0.1676], ["Mn", "4c", 0.3482, 0.25, 0.947], ["S", "4c", 0.2074, 0.25, 0.7897], ["S", "4c", 0.3387, 0.25, 0.5089], ["S", "4c", 0.4736, 0.25, 0.1077]], "relaxed_in": "r²SCAN", "starting_structure": "a calculated one from the Open Quantum Materials Database"}, "ground_state": {"method": "r²SCAN", "program": "dft", "energy_above_hull_meV_per_atom": 40, "magnetic_order": "antiferromagnetic"}, "notes_on_the_results": {"notes": ["By Löwdin's projections, Mn's d orbitals hold 5.34 electrons, and dxy + dx²−y² − (dxz + dyz)/2 − dz² is +0.02, with z along the axis of Vzz. These counts move charge from anions to cations, so they compare only between sites with like neighbours, and to about 0.03 electron. A positive imbalance makes Vzz more positive, but uneven p orbitals, which aren't counted, often outweigh it.", "At La, S1, S2 and S3, a coarser mesh of k-points may change the gradient by up to a quarter, or by 0.04 × 10²¹ V/m² where it is small.", "The remaining notes are on the crystal's structure and ground state.", "Against the structure on which the magnetic orders were first compared, the lowest one's relaxation shifts atoms by up to 0.05 Å.", "The ground state's bands, in r²SCAN, touch or overlap only slightly, and that functional can close a real gap."]}, "run_times": {"this_property": ["r²SCAN single point with electric field gradients, 2 runs (20 atoms, spin-polarised): 65 s (240 k-points) and 1.8 min (504 k-points) on 16 vCPUs (AMD EPYC).", "r²SCAN single point (20 atoms, 224 k-points, spin-polarised): 2.0 min on 16 vCPUs (AMD EPYC).", "Together these used 78 vCPU-minutes."]}}